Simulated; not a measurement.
{"material": "amorphous As₁₀Te₉₀", "family": "selector and phase-change alloys", "design": {"base": "Te", "second": "As", "second_percent": 10, "third": null, "third_percent": 0, "fourth": null, "fourth_percent": 0}, "nominal_atomic_percent": {"As": 10.0, "Te": 90.0}, "method": "One cell of this glass, which learned potentials quenched from the melt and DFT then relaxed. One cell's values scatter about the glass's. The melts were cooled under a load, which was chosen to bring six trial glasses near their measured densities. So fast a quench leaves more disorder than a real glass has, and the composition may really crystallise or unmix. VASP then calculated the cells in r²SCAN+rVV10 at one k-point, without spin. A learned potential proposes how the ions follow a strain or a field, and directions in which it slides are pinned. That can leave one cell's modulus a fifth too high. The moduli are Voigt's averages, an upper bound. Neighbours are counted within 0.4 Å of the sum of their covalent radii but not across four-membered rings, and their means are over the atoms. The mean bond length averages each kind of bond's median. The formation energy is from the elements' crystals and molecules, with no correction. The electrons' responses are plain r²SCAN's. The spectrum is of independent electrons on a finer mesh, with the empty bands raised by HSE06's shift. Tauc's line is fitted where α is 100,000 to 400,000 per cm. The index is at 1550 nm, from that spectrum alone. The index leaves out the defects' absorption, below the Tauc gap or under 0.25 eV in r²SCAN. A nearly gapless cell's index can be a fifth from the others'.", "check_against_measurements": {"summary": "Against measurements on chalcogenide films and glasses, this method's mean error, and its root-mean-square error in a change, were: density 3% low and 4% (32 cases, and 1 with no value); Young's modulus 14% low and 20% (32 cases); index 7% high and 11% (18 cases); dielectric constant κ 4% high and 24% (8 cases, and 2 with no value); Tauc gap 22% low and 29% (27 cases). Over amorphous materials of all sorts, they were 1% high and 2% for 50 bond lengths, and 1% high and 13% for 53 coordination numbers. Between like materials the Tauc gap did no better than predicting no change. There were too few cases to judge dielectric constant κ. No formation energy or thermal conductivity was compared.", "properties": {"density": {"bar": "met", "least_change_taken_as_resolved": "10%"}, "Young's modulus": {"bar": "missed, with an error in a change of 20%, against a bar of 13% and 44% for predicting no change", "least_change_taken_as_resolved": "22%"}, "refractive index": {"bar": "missed, with an error in a change of 11%, against a bar of 3.5% and 22% for predicting no change", "least_change_taken_as_resolved": "13%"}, "mean bond length": {"bar": "missed, with an error in a change of 2.7% among films, against a bar of 2% and 22% for predicting no change", "least_change_taken_as_resolved": "4%"}, "mean coordination number": {"bar": "missed, with an error in a change of 13% (15% among films), against a bar of 10% and 69% for predicting no change", "least_change_taken_as_resolved": "17%"}}, "failed": {"Tauc gap, between like materials": "an error in a change of 29%, against a bar of 9% and 24% for predicting no change"}}, "atoms_in_the_cell": {"As": 10, "Te": 90}, "density_g_per_cm3": 5.707, "youngs_modulus_gpa": 18.127, "mean_coordination": 2.36, "mean_bond_length_angstrom": 2.816, "formation_energy_ev_per_atom": 0.136, "bulk_modulus_gpa": 16.581, "shear_modulus_gpa": 6.878, "failures": [], "structure_from_the_learned_potential": {"cubic_cell_side_angstrom": 15.062, "positions_angstrom": {"As": [[12.017, 8.355, 5.394], [9.578, 4.582, 1.568], [2.341, 14.823, 12.979], [1.774, 2.127, 5.804], [6.62, 2.376, 0.784], [11.325, 4.706, 4.953], [8.694, 3.205, 14.79], [11.367, 13.147, 13.885], [14.709, 6.598, 11.939], [5.244, 1.407, 7.066]], "Te": [[6.607, 9.452, 13.886], [14.616, 7.776, 14.918], [0.806, 7.865, 6.089], [4.929, 2.642, 13.829], [11.863, 7.323, 14.562], [8.604, 11.274, 5.082], [13.11, 11.061, 13.532], [6.846, 1.109, 9.127], [0.936, 0.934, 3.654], [12.928, 2.715, 6.728], [4.349, 6.044, 4.383], [3.969, 10.261, 6.423], [0.141, 1.606, 7.845], [8.415, 3.97, 6.996], [10.239, 2.785, 3.393], [10.051, 6.927, 4.251], [1.96, 11.679, 0.111], [12.189, 3.973, 10.539], [11.461, 7.065, 11.63], [13.656, 12.328, 11.096], [1.081, 4.725, 5.702], [10.825, 9.839, 11.307], [3.241, 13.345, 2.335], [7.41, 8.364, 11.517], [14.384, 10.637, 2.059], [7.324, 14.324, 3.244], [8.539, 9.884, 2.611], [1.966, 7.297, 8.65], [5.494, 13.956, 6.251], [4.164, 12.974, 13.441], [13.154, 6.973, 7.374], [1.5, 9.968, 12.149], [11.459, 14.311, 5.239], [8.025, 5.507, 13.599], [4.442, 5.784, 1.023], [7.411, 5.191, 2.948], [14.702, 4.92, 9.798], [3.049, 3.027, 9.911], [6.659, 13.146, 8.894], [7.211, 14.862, 0.409], [12.728, 1.543, 12.13], [10.888, 13.178, 11.124], [13.195, 1.765, 3.238], [5.59, 11.704, 2.338], [3.35, 0.304, 9.546], [12.98, 1.522, 0.374], [2.17, 13.693, 6.707], [11.036, 12.882, 1.779], [2.917, 1.825, 0.466], [14.486, 13.708, 7.449], [6.142, 9.727, 8.085], [13.863, 7.773, 3.615], [6.303, 14.876, 12.514], [14.498, 10.91, 6.565], [10.715, 6.36, 8.734], [9.748, 9.369, 8.724], [7.891, 12.59, 11.936], [9.481, 1.34, 11.422], [15.003, 8.799, 10.08], [9.431, 0.263, 6.802], [2.907, 7.649, 14.653], [5.885, 3.741, 10.353], [6.859, 5.976, 8.094], [12.184, 4.444, 14.801], [4.794, 0.389, 3.681], [7.216, 7.387, 0.71], [2.612, 3.994, 2.226], [8.814, 4.003, 11.071], [7.715, 8.145, 6.378], [9.219, 12.278, 8.039], [13.6, 4.928, 3.538], [13.751, 13.239, 2.788], [3.613, 9.56, 2.106], [3.601, 5.151, 6.998], [11.097, 1.682, 8.669], [4.901, 7.115, 10.987], [9.117, 11.86, 14.375], [5.445, 8.588, 4.11], [14.959, 4.623, 14.075], [10.257, 0.621, 0.474], [11.413, 11.536, 5.653], [6.633, 2.803, 5.233], [2.909, 11.661, 8.689], [0.497, 14.045, 14.685], [2.253, 5.956, 12.352], [0.31, 2.267, 12.463], [11.369, 10.051, 1.92], [1.289, 11.818, 4.608], [3.983, 9.895, 10.987], [1.028, 14.207, 10.733]]}}, "structure_relaxed_by_dft": {"cubic_cell_side_angstrom": 15.268, "positions_angstrom": {"As": [[12.096, 8.464, 5.787], [9.815, 4.87, 1.743], [2.515, 15.036, 13.109], [2.053, 2.246, 5.731], [7.093, 2.412, 1.077], [11.484, 4.836, 5.247], [9.128, 3.341, 15.156], [11.463, 13.213, 13.849], [14.935, 6.715, 12.111], [5.449, 1.321, 7.155]], "Te": [[6.801, 9.534, 14.088], [14.691, 7.933, 15.242], [0.676, 7.906, 6.238], [5.472, 2.979, 14.353], [11.996, 7.345, 14.797], [8.613, 11.404, 5.168], [13.333, 11.433, 13.311], [6.969, 1.19, 9.277], [0.961, 1.17, 3.645], [13.378, 2.834, 7.198], [4.267, 6.233, 4.34], [3.98, 10.272, 6.307], [0.558, 1.612, 7.799], [8.687, 4.014, 7.183], [10.394, 3.024, 3.577], [10.154, 7.019, 4.585], [1.667, 12.029, 0.174], [12.327, 4.113, 10.811], [11.681, 7.106, 11.881], [13.514, 12.509, 10.675], [1.145, 4.87, 5.754], [10.69, 9.773, 11.602], [3.217, 13.731, 2.652], [7.754, 8.817, 11.553], [14.513, 10.772, 1.235], [7.454, 14.603, 3.471], [8.488, 9.996, 2.694], [2.072, 7.353, 8.729], [5.876, 14.02, 6.534], [4.178, 13.172, 13.763], [13.378, 6.988, 7.622], [1.534, 10.225, 12.299], [11.707, 14.282, 4.826], [8.323, 5.534, 13.776], [4.306, 6.003, 0.998], [7.539, 5.375, 2.973], [14.866, 5.008, 10.062], [3.146, 2.74, 9.855], [6.558, 12.765, 8.935], [7.424, 15.024, 0.655], [12.938, 1.637, 12.181], [10.938, 13.478, 10.725], [13.361, 2.027, 3.706], [5.335, 11.928, 2.242], [3.402, 15.226, 9.509], [13.168, 1.569, 0.879], [2.085, 13.678, 6.603], [11.177, 13.068, 1.38], [3.153, 2.039, 0.214], [14.658, 14.09, 7.436], [5.685, 9.121, 8.165], [13.836, 8.087, 3.876], [6.45, 0.002, 12.917], [14.405, 11.194, 6.553], [10.788, 6.394, 8.938], [9.972, 9.215, 8.882], [7.811, 12.971, 12.082], [9.072, 1.355, 12.288], [0.039, 8.864, 10.327], [10.054, 0.324, 6.66], [2.841, 7.878, 14.784], [5.855, 3.467, 10.382], [6.962, 6.06, 7.94], [12.516, 4.336, 0.025], [4.97, 0.476, 3.742], [7.354, 7.495, 0.749], [2.641, 4.035, 2.152], [8.919, 3.92, 11.361], [7.793, 8.363, 6.403], [9.225, 12.152, 8.408], [13.699, 5.17, 3.749], [13.744, 13.441, 2.394], [3.568, 9.79, 2.224], [3.681, 5.363, 7.026], [11.952, 0.782, 8.595], [5.111, 7.569, 11.474], [9.156, 11.782, 14.254], [5.526, 8.729, 4.114], [15.132, 4.655, 14.368], [10.485, 0.728, 0.81], [11.621, 11.515, 5.58], [6.897, 2.79, 5.487], [2.771, 11.673, 8.569], [0.504, 14.557, 14.736], [2.288, 6.194, 12.535], [0.235, 2.259, 12.807], [11.011, 10.095, 1.533], [1.095, 11.992, 4.565], [4.053, 10.141, 11.142], [1.164, 14.389, 10.916]]}}, "run_times": ["melt and quench on a learned NEP in LAMMPS, and an anneal on PET-MAD-S 1.6, 6 runs (100 atoms): 594 to 821 s each on 4 vCPUs (Intel Xeon).", "r²SCAN+rVV10 relaxation in VASP, 5 runs (100 atoms): 891 to 3,863 s each on 16 vCPUs (AMD EPYC, Intel Xeon).", "a step, with no result, 3 runs: 58 to 136 s each on 16 vCPUs (AMD EPYC, Intel Xeon).", "r²SCAN+rVV10 elastic constants in VASP, 5 runs (100 atoms): 1,072 to 2,353 s each on 16 vCPUs (AMD EPYC, Intel Xeon).", "HSE06 levels in VASP, 3 runs (100 atoms): 235 to 331 s each on 16 vCPUs (Intel Xeon).", "r²SCAN optical spectrum in VASP, 3 runs (100 atoms): 438 to 918 s each on 16 vCPUs (AMD EPYC, Intel Xeon)."]}